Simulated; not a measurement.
{"formula": "Ti3VN4", "space_group": "Cmmm", "property": "pair of antisites", "of": {"defect": "Ti and V on each other's sites", "charge": 0}, "method": {"name": "r²SCAN supercell, relaxed in a fixed cell", "program": "dft", "known_error": "It wasn't checked against measurement; in our tests larger cells changed it by up to 0.52 eV, and may change it by more where the two atoms aren't neighbours or leave their sites."}, "notes": ["Two nearby atoms of unlike elements, from among Ti and V, were exchanged in an antiferromagnetic supercell of 96 atoms that repeats every 10.3 Å, and all atoms were relaxed in the fixed cell.", "An element's sites are numbered in the order in which the structure lists them.", "The remaining notes are on the crystal's structure and ground state.", "r²SCAN can give a metal moments that are too large, or that the real one lacks, and can choose the wrong order."], "structure": {"cell": {"a": 5.97, "b": 8.435, "c": 2.982}, "sites": [["Ti", "2a", 0, 0, 0], ["Ti", "4f", 0.25, 0.25, 0.5], ["V", "2b", 0.5, 0, 0], ["N", "4h", 0.2469, 0, 0.5], ["N", "4i", 0, 0.2493, 0]], "relaxed_in": "r²SCAN", "starting_structure": "a calculated one from the Alexandria database"}, "values": {"energy_to_exchange_two_nearby_atoms_eV": 0.06}, "ground_state": {"method": "r²SCAN", "program": "dft", "energy_above_hull_meV_per_atom": 10, "magnetic_order": "antiferromagnetic"}, "notes_on_the_results": {"notes": ["The cheapest pair is Ti1–V (2.99 Å), whose exchange takes 0.06 eV.", "The mean distance to the atoms that were nearest to each site goes from 2.10 to 2.11 Å with V on Ti1's site (6 N) and from 2.12 to 2.11 Å with Ti on V's site (6 N).", "The exchanged atoms' moments: V −1.5 μB, against −1.4 on its own site. Each is counted in a sphere whose size follows the atom's shortest bond, so part of a change can come from that. It has a net moment of 0.11 μB.", "A learned potential (PET-OMat) finds the crystal itself ready to distort, which may be its own error, so DFT started from the undistorted crystal. Other minima weren't looked for, and one may be lower. Also relaxed: Ti2–V (2.98 Å), 0.15 eV higher."]}, "run_times": {"this_property": ["The learned potential PET-OMat, relaxations of a supercell with an antisite pair (96 atoms, 2 defect positions): 25 s on 16 vCPUs (Intel Xeon).", "r²SCAN relaxation in a fixed cell, 3 runs (96 atoms, 3×3×3 k-mesh, spin-polarised): from 3.0 min to 6.9 min (both of those: 5 steps) on 16 vCPUs (Intel Xeon), summing to 14 min.", "r²SCAN single point, 8 runs (spin-polarised): from 1.8 min (96 atoms, 3×3×3 k-mesh) to 14 min (96 atoms, 192 k-points) on 16 vCPUs (Intel Xeon), summing to 35 min.", "r²SCAN single point (16 atoms, 162 k-points, spin-polarised): 29 s on 4 vCPUs (Intel Xeon).", "r²SCAN single point (96 atoms, 192 k-points, spin-polarised): 15 min on 32 vCPUs (Intel Xeon).", "Together these used 21 vCPU-hours.", "Its runs, timed or not, include those on the perfect crystal."]}}